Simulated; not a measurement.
{"formula": "C4H10BClN2O", "space_group": "P-1", "property": "band gap under pressure", "method": {"name": "r²SCAN+rVV10, from cells of slightly less and more volume with the shape and atoms relaxed, at 0 K", "program": "dft", "known_error": "In our tests of r²SCAN on nine mostly stiff crystals without moments, the gap's dE/d ln V was on average 1.0 eV from the measured one and its dE/dP 7 meV per GPa, though a soft crystal's error per GPa can be many times that."}, "notes": ["Its molecules, chains or layers are only weakly bound to one another, so the modulus, and any slope per GPa, is rough.", "The remaining notes are on the crystal's structure and ground state.", "In a crystal of molecules, the gap in r²SCAN+rVV10 was typically 35 to 45% narrower than by G₀W₀ in our tests."], "values": {"gap_slope_with_pressure_meV_per_GPa": -148, "gap_slope_with_log_volume_eV": 1.56, "least_direct_gap_slope_with_log_volume_eV": 2.1, "hydrostatic_bulk_modulus_GPa": 10.6}, "structure": {"cell": {"a": 6.241, "b": 6.373, "c": 9.268, "alpha": 84.87, "beta": 86.96, "gamma": 78.56}, "sites": [["C", "2i", 0.1377, 0.2879, 0.1737], ["C", "2i", 0.2747, 0.8039, 0.5063], ["C", "2i", 0.3015, 0.2687, 0.7463], ["C", "2i", 0.313, 0.0924, 0.1542], ["H", "2i", 0.1078, 0.324, 0.2861], ["H", "2i", 0.143, 0.7197, 0.4895], ["H", "2i", 0.133, 0.8644, 0.2417], ["H", "2i", 0.1815, 0.4256, 0.1097], ["H", "2i", 0.2406, 0.8877, 0.6047], ["H", "2i", 0.3173, 0.0454, 0.0439], ["H", "2i", 0.4312, 0.692, 0.5137], ["H", "2i", 0.4231, 0.5402, 0.293], ["H", "2i", 0.4571, 0.6716, 0.0928], ["H", "2i", 0.4711, 0.1291, 0.1769], ["B", "2i", 0.4659, 0.6933, 0.2204], ["O", "2i", 0.2832, 0.9731, 0.3952], ["N", "2i", 0.1276, 0.2442, 0.725], ["N", "2i", 0.2867, 0.9011, 0.2514], ["Cl", "2i", 0.1187, 0.7448, 0.8931]], "relaxed_in": "r²SCAN+rVV10", "starting_structure": "a measured one from the Crystallography Open Database"}, "ground_state": {"method": "r²SCAN+rVV10", "program": "dft", "energy_above_hull_meV_per_atom": 453, "band_gap_eV": 5.55, "magnetic_order": "none"}, "notes_on_the_results": {"notes": ["With 2% less and more volume (steps of 0.02 in ln V), and the shape and atoms relaxed, the pressure changes by +0.23 and −0.19 GPa, which is a bulk modulus of 10.6 GPa. Each 1% of volume changes a by 0.08%, b by 0.44% and c by 0.52%, and the angles too.", "The r²SCAN+rVV10 gap changes by −30 meV when squeezed and by +32 meV when stretched, so dE/d ln V is 1.56 eV and dE/dP is −147.6 meV per GPa.", "The least direct gap changes by −42 meV when squeezed and by +42 meV when stretched, so its dE/d ln V is 2.10 eV and its dE/dP is −197.9 meV per GPa.", "The remaining notes are on the crystal's structure and ground state.", "Its volume ends 6% smaller than in the measured structure from which it began. The calculation leaves out thermal and zero-point expansion."]}, "run_times": {"this_property": ["r²SCAN+rVV10 relaxation in a fixed cell, 11 runs (38 atoms, 108 k-points): from 21 s (1 step) to 1.9 min (10 steps) on 16 vCPUs, summing to 10 min.", "r²SCAN+rVV10 single point with band energies, 3 runs (38 atoms, 32 k-points, bands at 69 k-points): 11 to 15 s each on 16 vCPUs (Intel Xeon), summing to 41 s.", "Together these used 3.0 vCPU-hours."]}}